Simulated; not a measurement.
{"formula": "C14H10BrN3O3S", "space_group": "P-1", "property": "orbital make-up of the electronic states", "method": {"name": "r²SCAN+rVV10, with Löwdin's projections of the states", "program": "our DFT code", "known_error": "In our tests on 61 crystals, our DFT code and VASP agreed within 0.05 eV on a centre and 1 point on a share nine times in ten, but another choice of orbitals often changes a share by 10 to 60% of itself, and typically moves a centre by 0.1 eV, or by 0.3 for an early metal's d and 0.7 for a metal's p."}, "notes": ["Our DFT code projects the states on free atoms' orbitals, made orthogonal by Löwdin's method, and our own script averages over energy, so counts and shares are approximate.", "A shell's centre is the mean energy of the middle 80% of its filled states, over all its element's atoms, and its marks are the means around their 10% and 90% points. Its count includes its share of the bonds, so a formally empty shell has one too.", "Energies are from the valence-band top, and states are counted down to −12 eV. A shell may have gaps between its marks, so its centre is a mean and needn't be a level. Weight in a distant band can pull a mark far out, and the centre too.", "The shares of the highest filled and the lowest empty state are means over any states that are degenerate with them. Those within 0.3 eV can differ, since a flatter band nearby can outweigh that state.", "The rest of the states lies in shells that aren't named, such as most elements' outer s, or in no orbital, as between the atoms.", "These states are calculated without spin–orbit coupling, which would split Br 4p."], "caution": "Some of these results are doubtful; see the notes after them.", "structure": {"cell": {"a": 6.963, "b": 8.798, "c": 11.883, "alpha": 86.94, "beta": 74.72, "gamma": 88.43}, "sites": [["C", "2i", 0.0393, 0.2671, 0.0506], ["C", "2i", 0.0511, 0.8842, 0.5934], ["C", "2i", 0.0567, 0.5284, 0.8183], ["C", "2i", 0.0964, 0.9631, 0.6806], ["C", "2i", 0.1083, 0.6432, 0.8812], ["C", "2i", 0.1427, 0.5013, 0.1724], ["C", "2i", 0.1998, 0.8024, 0.5185], ["C", "2i", 0.2158, 0.4389, 0.739], ["C", "2i", 0.2368, 0.2969, 0.045], ["C", "2i", 0.2884, 0.9616, 0.6945], ["C", "2i", 0.2914, 0.414, 0.1031], ["C", "2i", 0.311, 0.3671, 0.531], ["C", "2i", 0.3927, 0.7986, 0.5316], ["C", "2i", 0.4365, 0.8792, 0.6197], ["H", "2i", 0.003, 0.1752, 0.0031], ["H", "2i", 0.0985, 0.115, 0.4165], ["H", "2i", 0.0716, 0.4931, 0.611], ["H", "2i", 0.1652, 0.7393, 0.4505], ["H", "2i", 0.1829, 0.5938, 0.2179], ["H", "2i", 0.2633, 0.665, 0.8744], ["H", "2i", 0.3231, 0.0235, 0.7628], ["H", "2i", 0.4462, 0.436, 0.0957], ["H", "2i", 0.414, 0.1208, 0.3701], ["H", "2i", 0.4824, 0.2892, 0.6321], ["O", "2i", 0.346, 0.0876, 0.9352], ["O", "2i", 0.3574, 0.38, 0.7688], ["O", "2i", 0.4324, 0.7618, 0.0362], ["N", "2i", 0.1881, 0.4322, 0.6286], ["N", "2i", 0.3945, 0.2005, 0.976], ["N", "2i", 0.4618, 0.2811, 0.5505], ["S", "2i", 0.2649, 0.4056, 0.4014], ["Br", "2i", 0.1107, 0.9286, 0.2158]], "relaxed_in": "r²SCAN+rVV10", "starting_structure": "a measured one from the Crystallography Open Database"}, "values": {"filled_shells": {"C 2p": {"electrons_per_atom": 2.7, "centre_eV": -5.27, "lower_mark_eV": -10.0, "upper_mark_eV": -1.4}, "H 1s": {"electrons_per_atom": 0.6, "centre_eV": -6.52, "lower_mark_eV": -10.4, "upper_mark_eV": -3.6}, "O 2p": {"electrons_per_atom": 4.4, "centre_eV": -3.96, "lower_mark_eV": -8.5, "upper_mark_eV": -1.6}, "N 2p": {"electrons_per_atom": 3.0, "centre_eV": -6.91, "lower_mark_eV": -10.6, "upper_mark_eV": -1.7}, "S 3p": {"electrons_per_atom": 4.4, "centre_eV": -1.4, "lower_mark_eV": -5.0, "upper_mark_eV": -0.1}, "Br 4p": {"electrons_per_atom": 5.0, "centre_eV": -2.46, "lower_mark_eV": -5.5, "upper_mark_eV": -1.1}}, "shares_within_0.3_eV_of_the_valence_band_top_percent": {"S 3p": 51, "C 2p": 28, "N 2p": 10, "Br 4p": 7, "O 2p": 1, "the rest": 2}, "shares_within_0.3_eV_of_the_conduction_band_bottom_percent": {"O 2p": 39, "C 2p": 35, "N 2p": 22, "S 3p": 1, "the rest": 3}, "shares_of_the_highest_filled_state_percent": {"S 3p": 47, "C 2p": 32, "N 2p": 10, "Br 4p": 7, "O 2p": 1, "the rest": 2}, "shares_of_the_lowest_empty_state_percent": {"O 2p": 39, "C 2p": 33, "N 2p": 23, "S 3p": 1, "Br 4p": 1, "the rest": 3}}, "ground_state": {"method": "r²SCAN+rVV10", "program": "our DFT code", "energy_above_hull_meV_per_atom": 354, "magnetic_order": "none"}, "notes_on_the_results": {"notes": ["What a shell has below the lowest energy that is counted, as in the 2s bands of N, O and F, is left out, so its count can be short. That limit may run through a band here, so the marks and centres of H 1s and N 2p may depend on it.", "The remaining notes are on the crystal's structure and ground state.", "In our tests on crystals of molecules, so narrow a gap in r²SCAN+rVV10 was typically 25 to 40% narrower than HSE06's, which may itself be too narrow."]}, "run_times": {"this_property": ["Our DFT code, r²SCAN+rVV10 single point with density of states (64 atoms, 36 k-points, 315-point k-mesh for the density of states): 2.6 min on 16 vCPUs (AMD EPYC)."]}}